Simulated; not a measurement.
{"formula": "VO2(IO3)", "space_group": "Cc", "property": "orbital make-up of the electronic states", "method": {"name": "r²SCAN+rVV10, with Löwdin's projections of the states", "program": "our DFT code", "known_error": "In our tests on 61 crystals, our DFT code and VASP agreed within 0.05 eV on a centre and 1 point on a share nine times in ten, but another choice of orbitals often changes a share by 10 to 60% of itself, and typically moves a centre by 0.1 eV, or by 0.3 for an early metal's d and 0.7 for a metal's p."}, "notes": ["Our DFT code projects the states on free atoms' orbitals, made orthogonal by Löwdin's method, and our own script averages over energy, so counts and shares are approximate.", "A shell's centre is the mean energy of the middle 80% of its filled states, over all its element's atoms, and its marks are the means around their 10% and 90% points. Its count includes its share of the bonds, so a formally empty shell has one too.", "What a shell has below the lowest energy that is counted, as in the 2s bands of N, O and F, is left out, so its count can be short.", "Energies are from the valence-band top, and states are counted down to −12 eV. A shell may have gaps between its marks, so its centre is a mean and needn't be a level. Weight in a distant band can pull a mark far out, and the centre too.", "The shares of the highest filled and the lowest empty state are means over any states that are degenerate with them. Those within 0.3 eV can differ, since a flatter band nearby can outweigh that state.", "The rest of the states lies in shells that aren't named, such as most elements' outer s, or in no orbital, as between the atoms. Most metals' empty p shells aren't projected on, so their neighbours' counts and shares take in part of that weight.", "These states are calculated without spin–orbit coupling, which would split I 5p.", "The remaining notes are on the crystal's structure and ground state.", "In our tests on thirteen oxides of pentavalent V, the gap in r²SCAN was from 13% narrower than the measured one to 30% wider, and more often wider."], "caution": "The crystal's structure or ground state is in some doubt; see the notes after the results.", "structure": {"cell": {"a": 9.122, "b": 6.376, "c": 7.076, "beta": 112.68}, "sites": [["V", "4a", 0, -0.0047, 0], ["I", "4a", 0.0039, 0.4857, 0.2302], ["O", "4a", 0.0417, 0.0603, 0.7522], ["O", "4a", 0.0402, 0.2934, 0.052], ["O", "4a", 0.0351, 0.2954, 0.4444], ["O", "4a", 0.311, 0.497, 0.3999], ["O", "4a", 0.2944, -0.0066, 0.1232]], "relaxed_in": "r²SCAN+rVV10", "starting_structure": "a calculated one from the Alexandria database"}, "values": {"filled_shells": {"V 3d": {"electrons_per_atom": 2.9, "centre_eV": -3.23, "lower_mark_eV": -5.3, "upper_mark_eV": -1.4}, "I 5p": {"electrons_per_atom": 2.2, "centre_eV": -5.31, "lower_mark_eV": -7.2, "upper_mark_eV": -1.7}, "O 2p": {"electrons_per_atom": 4.8, "centre_eV": -2.44, "lower_mark_eV": -5.7, "upper_mark_eV": -0.6}}, "shares_within_0.3_eV_of_the_valence_band_top_percent": {"O 2p": 95, "I 5p": 1, "V 3d": 1, "the rest": 2}, "shares_within_0.3_eV_of_the_conduction_band_bottom_percent": {"V 3d": 77, "O 2p": 16, "I 5p": 4, "the rest": 3}, "shares_of_the_highest_filled_state_percent": {"O 2p": 98, "V 3d": 1, "the rest": 1}, "shares_of_the_lowest_empty_state_percent": {"V 3d": 75, "O 2p": 16, "I 5p": 6, "the rest": 2}}, "ground_state": {"method": "r²SCAN+rVV10", "program": "our DFT code", "energy_above_hull_meV_per_atom": 33, "magnetic_order": "none"}, "notes_on_the_results": {"notes": ["The remaining notes are on the crystal's structure and ground state.", "The crystal's relaxation moved far from the starting structure.", "The crystal's strongest bonds, judged by their lengths, formed chains before its relaxation, and now form a three-dimensional network."]}, "run_times": {"this_property": ["Our DFT code, r²SCAN+rVV10 single point with density of states (14 atoms, 100 k-points, 1,089-point k-mesh for the density of states): 59 s on 16 vCPUs (Intel Xeon)."]}}